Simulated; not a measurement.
{"formula": "CaFeSi2O6", "space_group": "C2/c", "property": "vacancy", "of": {"defect": "O vacancy", "charge": 0}, "method": {"name": "r²SCAN+U (U = 2.5 eV on Fe) supercell, relaxed in a fixed cell", "program": "dft", "known_error": ""}, "notes": ["Only the neutral defect was calculated, though in a crystal with a gap a charged one may cost less.", "An element's sites are numbered in the order in which the structure lists them.", "The remaining notes are on the crystal's structure and ground state.", "In our tests on oxides, the gap in r²SCAN with a U missed measured ones by 0.5 eV on average, and was about as often too wide as too narrow.", "r²SCAN+U can choose the wrong magnetic order, or give one to a crystal that really has none."], "caution": "Some of these results are doubtful; see the notes after them.", "structure": {"cell": {"a": 9.848, "b": 9.034, "c": 5.256, "beta": 104.67}, "sites": [["Ca", "4e", 0, 0.1999, 0.25], ["Fe", "4e", 0, 0.5912, 0.25], ["Si", "8f", 0.2117, 0.0926, 0.7658], ["O", "8f", 0.1199, 0.4085, 0.1546], ["O", "8f", 0.1359, 0.2461, 0.6751], ["O", "8f", 0.1499, 0.0197, 0.006]], "relaxed_in": "r²SCAN+U (U = 2.5 eV on Fe)", "starting_structure": "a measured one from the Crystallography Open Database"}, "values": {"formation_energy_with_its_atom_put_in_its_element_eV": null, "element_as": null, "change_of_net_moment_muB": null}, "ground_state": {"method": "r²SCAN+U", "program": "dft", "energy_above_hull_meV_per_atom": 0, "magnetic_order": "antiferromagnetic"}, "notes_on_the_results": {"notes": ["Those differ slightly, which adds to the error of any difference between the runs, and can by itself fail a check.", "Its energy isn't settled. It changes how the orbitals are filled over 5.0 Å away, so the supercell has left the crystal's state. In a supercell of 120 atoms that repeats every 10.5 Å, the calculation gave 5.83 eV for the vacancy on O1, against O₂'s fitted energy. The vacancy is set against the supercell relaxed without it, which lies 0.07 eV under the undistorted crystal. A lone vacancy's energy in this crystal may be very different, so nothing here counts as a value. A learned potential (PET-OMat) gave DFT its first guess."]}, "run_times": {"this_property": ["The learned potential PET-OMat, relaxations of a supercell with a vacancy (119 atoms, 3 defect positions): 2.1 min on 16 vCPUs (AMD EPYC).", "r²SCAN+U relaxation in a fixed cell, 9 runs (4 k-points, spin-polarised): from 2.2 min (120 atoms, 7 steps) to 7.8 min (119 atoms, 18 steps) on 16 vCPUs (AMD EPYC), summing to 41 min.", "r²SCAN+U single point (40 atoms, 12 k-points, spin-polarised): 23 s on 4 vCPUs (AMD EPYC).", "r²SCAN+U single point, 4 runs (spin-polarised): from 43 s (40 atoms, 36 k-points) to 3.5 min (120 atoms, 12 k-points) on 16 vCPUs (AMD EPYC), summing to 7.8 min.", "r²SCAN+U relaxation in a fixed cell (119 atoms, 4 k-points, spin-polarised, 13 steps): 78 min on 16 vCPUs (AMD EPYC).", "Together these used 34 vCPU-hours.", "Its runs, timed or not, include those on the perfect crystal, but not any shared ones behind its element's energy."]}}